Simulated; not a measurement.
{"formula": "AuAsSe", "space_group": "P1", "property": "Mössbauer parameters", "of": {"nucleus": "197Au"}, "method": {"name": "r²SCAN", "program": "dft", "known_error": "Those of linear gold(I) were 11 to 38% too small, and those of square-planar gold(III) up to 1.9 mm/s off, most of all where the measured one is near zero."}, "notes": ["Spin–orbit coupling is left out, which can move the gradients at and beside Au. In our tests it moved some heavy elements' by next to nothing, and Bi's in Bi₂Se₃ by over half.", "Where the asymmetry is near 1, the signs and Vzz's axis say little.", "The line was fitted to shifts from −1.47 to +2.45 mm/s, so one outside that range may be further off.", "The remaining notes are on the crystal's structure and ground state.", "The crystal lies 107 meV per atom above another structure of this formula, one from our own calculations in space group Pbca."], "values": {"sites": {"Au1": {"isomer_shift_mm_per_s": null, "quadrupole_splitting_mm_per_s": 3.8, "Vzz_1e21_V_per_m2": 31.0, "asymmetry": 1.0}, "Au2": {"isomer_shift_mm_per_s": null, "quadrupole_splitting_mm_per_s": 3.77, "Vzz_1e21_V_per_m2": 31.0, "asymmetry": 0.97, "Vzz_axis": "at 89° to its shortest bond (to As)"}}}, "structure": {"cell": {"a": 4.56, "b": 5.484, "c": 5.929, "alpha": 91.88, "beta": 108.95, "gamma": 102.67}, "sites": [["Au", "1a", 0, 0, 0], ["Au", "1a", 0.3057, 0.5525, 0.6572], ["As", "1a", 0.2543, 0.0371, 0.6865], ["As", "1a", 0.5389, 0.5416, 0.338], ["Se", "1a", 0.0589, 0.5144, 0.9878], ["Se", "1a", 0.7668, 0.9905, 0.3393]], "relaxed_in": "r²SCAN", "starting_structure": "a calculated one from the Alexandria database"}, "ground_state": {"method": "r²SCAN", "program": "dft", "energy_above_hull_meV_per_atom": 107, "magnetic_order": "none"}, "notes_on_the_results": {"notes": ["The parameters are for atoms at rest. Velocities are for the γ ray of 77.3 keV. The splitting has the sign of eQVzz, for the ground level's tabulated quadrupole moment Q of +547 mb (Stone, IAEA, INDC(NDS)-0833, 2021). A site's number counts its element's sites in the structure's order.", "At Au1 the isomer shift comes out as +2.32 mm/s.", "At Au1 the asymmetry is so near 1 that the quadrupole splitting and Vzz have no sign.", "At Au2 the isomer shift comes out as +2.90 mm/s.", "By Löwdin's projections in the DFT code, Au1's d orbitals hold 9.62 electrons, and dxy + dx²−y² − (dxz + dyz)/2 − dz² is +0.15, with z along the axis of Vzz; Au2's d orbitals hold 9.58 electrons, and dxy + dx²−y² − (dxz + dyz)/2 − dz² is −0.20, with z along the axis of Vzz. These counts move charge from anions to cations, so they compare only between sites with like neighbours, and to about 0.03 electron. A positive imbalance makes Vzz more positive, but uneven p orbitals, which aren't counted, often outweigh it.", "The isomer shift is against a source in Pt, from the density at the nucleus by a straight line that is fitted to the measured shifts of 12 sites. It misses those by nearly a fifth of their range, so the shift isn't given as a value."]}, "run_times": {"this_property": ["r²SCAN single point with electric field gradients (6 atoms, 3,024 k-points): 57 s on 16 vCPUs (Intel Xeon).", "r²SCAN single point with electric field gradients on a coarser k-mesh as a check (6 atoms, 1,512 k-points): 56 s on 16 vCPUs (Intel Xeon).", "r²SCAN single point (6 atoms, 704 k-points): 32 s on 16 vCPUs (Intel Xeon).", "Together these used 39 vCPU-minutes."]}}